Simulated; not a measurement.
{"formula": "ThCo2As2", "space_group": "P4/nmm", "property": "orbital make-up of the electronic states", "method": {"name": "r²SCAN, with Löwdin's projections of the states", "program": "our DFT code", "known_error": "In our tests on 61 crystals, our DFT code and VASP agreed within 0.05 eV on a centre and 1 point on a share nine times in ten, but another choice of orbitals often changes a share by 10 to 60% of itself, and typically moves a centre by 0.1 eV, or by 0.3 for an early metal's d and 0.7 for a metal's p."}, "notes": ["Our DFT code projects the states on free atoms' orbitals, made orthogonal by Löwdin's method, and our own script averages over energy, so counts and shares are approximate.", "A shell's centre is the mean energy of the middle 80% of its filled states, over all its element's atoms, and its marks are the means around their 10% and 90% points. Its count includes its share of the bonds, so a formally empty shell has one too.", "Energies are from the Fermi level, and states are counted down to −12 eV, or −17 for Th 6d, As 4s and As 4p. A shell may have gaps between its marks, so its centre is a mean and needn't be a level. Weight in a distant band can pull a mark far out, and the centre too.", "Densities of states are of both spins, and are converged to about 5%, except beside narrow peaks and in dips. Those at the Fermi level are averaged over about 0.1 eV, so beside a steep edge they take in its tail.", "The rest of the states lies in shells that aren't named, such as most elements' outer s, or in no orbital, as between the atoms. Most metals' empty p shells aren't projected on, so their neighbours' counts and shares take in part of that weight.", "The d shell of Th is wide enough to take in part of the neighbours' states, so its weight in the filled states and at the Fermi level can be too high.", "The f shell of Th is empty in the free atom, so its count is mixed in from other states, and its weight in the filled states and at the Fermi level depends much on the projection.", "These states are calculated without spin–orbit coupling, which would split Th 5f and Th 6d.", "The remaining notes are on the crystal's structure and ground state.", "r²SCAN puts the magnetic metals Cr, Fe and Co too low in energy beside many of their compounds, so one that has been made can seem unstable, most of all where that element is among its competing phases.", "r²SCAN can give a metal moments that are too large, or that the real one lacks, and can choose the wrong order."], "caution": "The crystal's structure or ground state is in some doubt; see the notes after the results.", "values": {"filled_shells": {"Th 6d": {"electrons_per_atom": 2.9, "centre_eV": null, "lower_mark_eV": null, "upper_mark_eV": -0.6}, "Th 5f": {"electrons_per_atom": 0.7, "centre_eV": -1.78, "lower_mark_eV": -5.0, "upper_mark_eV": -0.3}, "Co 3d": {"electrons_per_atom": 7.9, "centre_eV": -1.84, "lower_mark_eV": -4.1, "upper_mark_eV": -0.8}, "As 4s": {"electrons_per_atom": 1.5, "centre_eV": -11.93, "lower_mark_eV": -13.1, "upper_mark_eV": -7.7}, "As 4p": {"electrons_per_atom": 3.5, "centre_eV": -4.36, "lower_mark_eV": -6.4, "upper_mark_eV": -1.6}}, "states_at_the_fermi_level_per_eV_per_atom": 0.32, "mean_states_per_eV_per_atom_in_ranges_from_the_fermi_level": {"−1.5 to 0 eV": 1.1, "−0.3 to 0 eV": 0.39, "0 to 0.3 eV": 0.33, "0 to 1.5 eV": 0.43}, "shares_at_the_fermi_level_percent": {"Co 3d": 46, "As 4p": 20, "Th 6d": 14, "Th 5f": 11, "As 4s": 2, "the rest": 7}, "states_at_the_fermi_level_per_eV_per_atom_of_its_element": {"Th 6d": 0.22, "Th 5f": 0.17, "Co 3d": 0.37, "As 4s": 0.017, "As 4p": 0.16}}, "structure": {"origin_choice": 2, "cell": {"a": 4.19, "c": 9.242}, "sites": [["Th", "2c", 0.25, 0.25, 0.2444], ["Co", "2a", 0.75, 0.25, 0], ["Co", "2c", 0.25, 0.25, 0.6113], ["As", "2b", 0.75, 0.25, 0.5], ["As", "2c", 0.25, 0.25, 0.8683]], "relaxed_in": "r²SCAN", "starting_structure": "a calculated one from the Materials Project"}, "ground_state": {"method": "r²SCAN", "program": "our DFT code", "energy_above_hull_meV_per_atom": 9, "magnetic_order": "antiferromagnetic", "kind_of_order_is_decided_in_this_method": false}, "notes_on_the_results": {"notes": ["Part of Th 6d lies far down, among the s bands, which pull its lower mark down to −9.7 eV, and can pull its centre too, which comes out at −3.28 eV, so neither is given as a value.", "Within 1.5 eV of the Fermi level the density of states, per eV and atom and averaged over about 0.1 eV, is highest (1.91) at −1.15 eV. It stays above half of that from −2.12 to −0.58 eV, which reaches beyond those 1.5 eV. Within 1.5 eV of the Fermi level it is lowest (0.18) at +0.65 eV.", "The remaining notes are on the crystal's structure and ground state.", "Learned potentials relaxed some other structures of this formula and put them higher, and DFT didn't calculate them, so one may still be lower.", "The magnetic order is undecided, since the lowest states are too close to rank with confidence."]}, "run_times": {"this_property": ["Our DFT code, r²SCAN single point with density of states (20 atoms, 243 k-points, 1,024-point k-mesh for the density of states, spin-polarised): 3.9 min on 16 vCPUs (AMD EPYC)."]}}